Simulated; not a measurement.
{"formula": "Rb2MnTiS4", "space_group": "Fddd", "property": "effective masses", "method": {"name": "r²SCAN+rVV10 without spin–orbit coupling or phonons, as the bare bands' conductivity masses, averaged over each edge's carriers at 300 K", "program": "The DFT code and BoltzTraP2 26.3.1", "known_error": "We have no test on magnets or on bands as narrow as its holes', whose masses depend strongly on the functional, and whose real carriers often hop as small polarons."}, "notes": ["A carrier's mass is the harmonic mean over directions.", "The distance to the next band is the least at one k-point, among the states within 0.1 eV of the edge.", "The moments are held in their order, which a real crystal may have lost at 300 K. Another order, even of nearly the same energy, can halve or double a heavy mass.", "Values are capped at 50 mₑ. A heavier mass is only rough, and the interpolation's noise can make it far too light.", "Coordinates of k are in the reciprocal axes of the conventional cell.", "The remaining notes are on the crystal's structure and ground state.", "Without a U, the gap in r²SCAN+rVV10 of a compound with moments on an open d shell can be several times too narrow.", "r²SCAN+rVV10 can choose the wrong magnetic order, or give one to a crystal that really has none."], "caution": "Some of these results are doubtful; see the notes after them.", "values": {"electron_mass_mₑ": 2.7, "electron_masses_by_direction_mₑ": {"along a": 1.2, "along b": 3.5, "along c": "over 50"}, "electron_density_of_states_mass_mₑ": 3.0, "effective_density_of_conduction_states_at_300_K_per_cm3": 1.3e+20, "conduction_bottom_at": "Γ", "distance_to_the_next_conduction_band_of_its_spin_eV": 0.28, "hole_mass_mₑ": 3.2, "hole_masses_by_direction_mₑ": {"along a": 1.1, "along b": 22, "along c": 28}, "hole_density_of_states_mass_mₑ": 5.1, "effective_density_of_valence_states_at_300_K_per_cm3": 2.9e+20, "valence_top_at": "near k = (0.49, 0.02, 0)", "distance_to_the_next_valence_band_of_its_spin_eV": 0.17}, "structure": {"origin_choice": 2, "cell": {"a": 5.81, "b": 13.29, "c": 23.426}, "sites": [["Rb", "16g", 0.125, 0.125, 0.3019], ["Mn", "8a", 0.125, 0.125, 0.125], ["Ti", "8b", 0.125, 0.125, 0.625], ["S", "32h", 0.113, 0.2768, 0.8219]], "relaxed_in": "r²SCAN+rVV10", "starting_structure": "a calculated one from the Alexandria database"}, "ground_state": {"method": "r²SCAN+rVV10", "program": "dft", "energy_above_hull_meV_per_atom": 30, "magnetic_order": "antiferromagnetic"}, "notes_on_the_results": {"notes": ["Electrons, whose edge lies at Γ: 1.23 mₑ along a, 3.50 along b and 56 along c, with a harmonic mean of 2.69. Their density-of-states mass, with all bands and valleys, is 3.05 mₑ. At the edge's own wavevector, the next band of its spin lies 0.50 eV higher. Among the states within 0.1 eV of the edge, that vertical distance falls to about 0.28 eV.", "The gap of these bands, 1.16 eV, is well under HSE06's, 2.19, but HSE06 can overstate the gaps of such compounds, so either may be the nearer."]}, "run_times": {"this_property": ["r²SCAN+rVV10 single point with band energies, 6 runs (16 atoms, 120 k-points, spin-polarised): from 28 s (bands at 1 k-point) to 3.2 min (bands at 320 k-points) on 16 vCPUs, summing to 9.1 min.", "BoltzTraP2, band interpolation and Boltzmann transport (16 atoms, 8 bands, 475 irreducible k-points): 7 s on 4 vCPUs (AMD EPYC).", "Together these used 2.4 vCPU-hours."]}}